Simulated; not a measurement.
{"formula": "Mn2As", "space_group": "P4/nmm", "property": "electric field gradients and quadrupole couplings", "method": {"name": "r²SCAN", "program": "dft", "known_error": "In our tests on 74 crystals, none a known magnet or with a U, 83 quadrupole couplings lay typically 10% from the measured ones, but small ones can be far off, and in four salts with nearly degenerate d orbitals Fe's Mössbauer splittings were mostly 1.6 to 3 times too large."}, "notes": ["The gradients are for atoms at rest. Vzz is the tensor's principal value of largest size. A coupling is the size of eQVzz/h, for the isotope's tabulated quadrupole moment Q (Stone, IAEA, INDC(NDS)-0833, 2021). A site's number counts its element's sites in the structure's order.", "The gradients are those of the magnetic state, whose order, uneven filling of the orbitals or slight distortion can give a site a gradient or an asymmetry that the structure's symmetry forbids. Where it makes a site's atoms differ, the largest is given. An NQR line leaves out the hyperfine field of that order, which would split it.", "The remaining notes are on the crystal's structure and ground state.", "r²SCAN can give a metal moments that are too large, or that the real one lacks, and can choose the wrong order.", "r²SCAN's large moments on Mn made several metals' volumes over 5% too large in our tests."], "caution": "Some of these results are doubtful; see the notes after them.", "values": {"sites": {"Mn1": {"Vzz_1e21_V_per_m2": 4.37, "asymmetry": 0.0, "isotope": "55Mn", "quadrupole_coupling_size_MHz": 34.9, "highest_NQR_line_MHz": 10.5}, "Mn2": {"Vzz_1e21_V_per_m2": -1.84, "asymmetry": 0.0, "isotope": "55Mn", "quadrupole_coupling_size_MHz": 14.7, "highest_NQR_line_MHz": 4.4}, "As": {"Vzz_1e21_V_per_m2": -1.04, "asymmetry": 0.0, "Vzz_axis": "along c (towards a neighbouring Mn)", "isotope": "75As", "quadrupole_coupling_size_MHz": 7.81, "highest_NQR_line_MHz": 3.9}}}, "structure": {"origin_choice": 2, "cell": {"a": 3.868, "c": 6.293}, "sites": [["Mn", "2a", 0.75, 0.25, 0], ["Mn", "2c", 0.25, 0.25, 0.328], ["As", "2c", 0.25, 0.25, 0.7322]], "relaxed_in": "r²SCAN", "starting_structure": "a measured one from the Crystallography Open Database"}, "ground_state": {"method": "r²SCAN", "program": "dft", "energy_above_hull_meV_per_atom": 0, "magnetic_order": "antiferromagnetic", "kind_of_order_is_decided_in_this_method": false}, "notes_on_the_results": {"notes": ["At As, a coarser mesh of k-points changes the gradient by 7%.", "By Löwdin's projections, As's p orbital along the axis of Vzz holds 1.44 electrons, and the two across it 1.45 each on average. These counts move charge from anions to cations, so they compare only between sites with like neighbours, and to about 0.03 electron. So small an imbalance says little about the gradient.", "At Mn1 and Mn2, a coarser mesh of k-points may change the gradient by up to a quarter, or by 0.04 × 10²¹ V/m² where it is small.", "The remaining notes are on the crystal's structure and ground state.", "Its volume ends 6% larger than in the measured structure from which it began, which is beyond the usual error.", "The magnetic order is undecided, since the lowest states are too close to rank with confidence."]}, "run_times": {"this_property": ["r²SCAN single point with electric field gradients, 2 runs (12 atoms, spin-polarised): 10 s (486 k-points) and 43 s (972 k-points) on 16 vCPUs.", "r²SCAN single point (12 atoms, 484 k-points, spin-polarised): 18 s on 16 vCPUs (AMD EPYC).", "Together these used 19 vCPU-minutes."]}}